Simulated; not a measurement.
{"formula": "V3Cr2Rh", "space_group": "P4/mmm", "property": "magnetocrystalline anisotropy and orbital moments", "method": {"name": "r²SCAN with spin–orbit coupling, in the projected form, by second variation, summed by tetrahedra", "program": "dft", "known_error": "On 20 ferromagnetic metals in our tests, given their measured structures and orders, it had the measured easy direction for 16 and the anisotropy constant within a factor of two for 10, but another order can reverse its sign. r²SCAN has no unique form for spins that can tilt. On 60 random magnets with small cells, in the DFT code but with smearing, older PAW data and coarser k-meshes, the spin–orbit part in its multicollinear form, which we trust less, differed from the projected form's by a median of 21%, and had the other sign for 6. In the projected form, second variation came within 10% of self-consistent runs for 56 of the 58 of those that had both."}, "notes": ["In the calculated order, spins are opposed in all of the Cr–V2 pairs at 2.52 Å and in all of the Cr–V1 pairs at 2.56 Å. An element's sites are numbered as they come in the structure. The real crystal's pattern can be another.", "The anisotropy is for 0 K, and includes the dipolar energy. We haven't tested the orbital moments against measurements.", "The remaining notes are on the crystal's structure and ground state.", "r²SCAN puts the magnetic metals Cr, Fe and Co too low in energy beside many of their compounds, so one that has been made can seem unstable, most of all where that element is among its competing phases.", "r²SCAN can give a metal moments that are too large, or that the real one lacks, and can choose the wrong order."], "structure": {"cell": {"a": 2.95, "c": 8.962}, "sites": [["V", "1a", 0, 0, 0], ["V", "2g", 0, 0, 0.3225], ["Cr", "2h", 0.5, 0.5, 0.1652], ["Rh", "1d", 0.5, 0.5, 0.5]], "relaxed_in": "r²SCAN", "starting_structure": "a calculated one from the Alexandria database"}, "values": {"anisotropy_constant_MJ_per_m3": -0.22, "anisotropy_energy_meV_per_magnetic_atom": -0.021, "easy_plane_at_right_angles_to": "c", "direction_is_clear_of_the_k_point_error": true, "orbital_moments_μB": {"spins along c": {"V1": -0.017, "V2": -0.007, "Cr": -0.005}, "spins along a": {"V1": -0.018, "V2": -0.009, "Cr": -0.004}}}, "ground_state": {"method": "r²SCAN", "program": "dft", "energy_above_hull_meV_per_atom": 71, "magnetic_order": "ferrimagnetic"}, "notes_on_the_results": {"notes": ["Spin–orbit coupling is added to the collinear state by second variation. In r²SCAN the spin moments within atomic spheres are V1 1.20, V2 1.03, Cr −1.61 μB. The magnetic atoms are taken to be those of V1, V2 and Cr.", "The spins lie in the plane at right angles to c. Along c they cost 0.0214 meV per magnetic atom more, so K = −0.220 MJ/m³, to within about 0.013 from the k-points and how they are summed.", "In meV per magnetic atom, the energy along a less that along c is made of −0.0185 from spin–orbit coupling in second variation with smearing, +0.0007 from removing the smearing and −0.0036 from the dipolar fields between the atoms (without a sample's shape). Half the change in each element's spin–orbit energy is V −0.0062, Cr −0.0002, Rh −0.0120. That splits what two elements cause together equally between them, and would add up to the first part if second order were exact.", "Orbital moments are means over a site's atoms, projected on orthogonalised (Löwdin) atomic orbitals, in second variation, and positive where parallel to the atom's spin.", "The dipolar part is summed over the spin density of the run without spin–orbit coupling. It leaves out each atom's field on itself, taking an atom to be all the points that lie nearest to it. With touching spheres as the atoms, it would be −0.0035 meV per magnetic atom, in place of −0.0036.", "In its projected form, r²SCAN sees the spin density only along the direction that is being tested, so a tilt of the spins away from that direction has no exchange field.", "The finest k-mesh has 3,888 points. The directions' energies are summed on it by tetrahedra, which have no smearing but converge more slowly with the k-mesh. The density, the spin and orbital moments and the elements' shares have a Gaussian smearing of 0.1 eV. The PAW data and the cutoff, of 528 eV, are the defaults of the DFT code."]}, "run_times": {"this_property": ["r²SCAN single point (6 atoms, 486 k-points, spin-polarised): 13 s on 4 vCPUs (Intel Xeon).", "NumPy and SciPy, dipolar sum over the spin density: 2 s on 4 vCPUs (Intel Xeon).", "r²SCAN single point with force-theorem magnetic anisotropy, continued from the converged state (6 atoms, 486 k-points, 3,888-point k-mesh for the non-self-consistent bands, spin-polarised): 1.7 min on 4 vCPUs (Intel Xeon).", "Together these used 7.7 vCPU-minutes."]}}